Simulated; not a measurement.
{"formula": "BaNpO3", "space_group": "Pm-3m", "property": "magnetic ordering temperature, exchange couplings and magnons", "method": {"name": "r²SCAN+U (U = 1 eV on Np) fit to collinear orders' energies, with a classical Monte Carlo", "program": "The DFT code and UppASD 6.0.2", "known_error": "Our tests had too few crystals with such spins to give its error."}, "notes": ["The couplings are from the energies of collinear orders, with the relaxed crystal held. 14 runs were made, in cells of up to 20 atoms. The k-meshes have 30 to 75 points.", "The Curie–Weiss temperature is much rougher than an ordering temperature, and can have the wrong sign where couplings compete.", "With the same couplings, quantum spins S would have mean-field and Curie–Weiss temperatures (S + 1)/S times as large as these classical ones.", "With a U the couplings and magnons may still be too strong. Classical spins order too low, which can hide that in the temperature.", "The remaining notes are on the crystal's structure and ground state.", "A real form can lie above another if it is made at high pressure or temperature. DFT can also misrank two forms, as r²SCAN puts rutile above anatase, and hcp Co above bcc.", "The ground state's moments on neptunium are the spins alone, without the orbital moments that spin–orbit coupling brings. The real moments on neptunium, and their order, may be quite different, or they may vanish.", "With spin–orbit coupling a gap in r²SCAN+U is usually too narrow, so it needn't be nearer the real one than the gap without.", "r²SCAN+U can choose the wrong magnetic order, or give one to a crystal that really has none."], "caution": "The crystal's structure or ground state is in some doubt; see the notes after the results.", "values": {"neel_temperature_K": null}, "structure": {"cell": {"a": 4.443}, "sites": [["Ba", "1a", 0, 0, 0], ["Np", "1b", 0.5, 0.5, 0.5], ["O", "3c", 0, 0.5, 0.5]], "relaxed_in": "r²SCAN+U (U = 1 eV on Np)", "starting_structure": "a calculated one from the Materials Project"}, "ground_state": {"method": "r²SCAN+U", "program": "dft", "energy_above_hull_meV_per_atom": 45, "magnetic_order": "antiferromagnetic"}, "notes_on_the_results": {"notes": ["Because of the f moments of Np, none of the figures below is given as a value.", "They are fitted to E = −Σ J e·e over pairs of unit vectors, so a positive J favours parallel spins. There are 4 couplings, out to 8.9 Å, which take in those of longer bonds. Of the couplings, 1 is too small to tell from none, and taken as none. The fit misses the energies by 0.02 meV per spin, where those energies span 11 meV per spin. The spins are Np 3.0 μB, by the orders' net moments. Spin–orbit coupling is left out, and the functional describes the f moments of Np badly, so what follows may be far from the truth.", "The chief couplings in meV, each with the first atom's number of such neighbours and how their spins lie: Np–Np −1.89 (6 at 4.44 Å, opposed), −0.03 (12 at 6.28 Å, parallel), −0.04 (6 at 8.89 Å, parallel).", "All of one atom's couplings add up to: Np +10.7 meV. In such a sum each counts as positive where it favours this order. In the model, parallel spins lie 11 meV per spin above this order, with the structure held.", "In the model this order is stable against every small turn, so no spiral, canting or other order lies lower.", "In a classical Monte Carlo (UppASD) it orders at 29 K, against 41 K in mean field. The Curie–Weiss temperature is −46 K.", "Magnons, by UppASD's linear spin-wave theory without anisotropy: their band is 7.1 meV wide, and long waves travel at 2.7 km/s.", "The remaining notes are on the crystal's structure and ground state.", "The crystal lies 45 meV per atom above another structure of this formula, one built by analogy with a form of BaPuO₃, in space group Pnma."]}, "run_times": {"this_property": ["r²SCAN+U single point, 14 runs (spin-polarised): from 11 s (10 atoms, 4×4×4 k-mesh) to 76 s (20 atoms, 30 k-points) on 4 vCPUs (AMD EPYC), summing to 8.8 min.", "UppASD, classical Heisenberg Monte Carlo temperature scan with the model's ground state and spin waves (2 spins and 24 couplings per cell, supercells of some thousands of spins): 23 s on 16 vCPUs (AMD EPYC).", "Together these used 41 vCPU-minutes."]}}